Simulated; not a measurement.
{"formula": "Au6Sn2Sb", "space_group": "C2/m", "property": "Mössbauer parameters", "of": {"nucleus": "119Sn"}, "method": {"name": "r²SCAN", "program": "dft", "known_error": "In our tests its isomer shifts missed 27 measured ones by 0.12 mm/s on average, and its splittings were typically a quarter off, and too large for tin(II)."}, "notes": ["The parameters are for atoms at rest. Velocities are for the γ ray of 23.87 keV. The splitting has the sign of eQVzz, for the excited level's tabulated quadrupole moment Q of −132 mb (Stone, IAEA, INDC(NDS)-0833, 2021).", "The isomer shift is against CaSnO₃ or SnO₂, from the density at the nucleus by a straight line that is fitted to the measured shifts of 27 sites. How well it ranks similar crystals hasn't been tested.", "Spin–orbit coupling is left out, which can move the gradients at and beside Au, Sn and Sb. In our tests it moved some heavy elements' by next to nothing, and Bi's in Bi₂Se₃ by over half."], "values": {"sites": {"Sn": {"isomer_shift_mm_per_s": 2.54, "quadrupole_splitting_mm_per_s": 0.93, "Vzz_1e21_V_per_m2": -10.9, "asymmetry": 0.39, "Vzz_axis": "along a (towards a neighbouring Au)"}}}, "structure": {"cell": {"a": 8.454, "b": 5.208, "c": 8.7, "beta": 104.52}, "sites": [["Au", "4i", 0.05, 0, 0.6738], ["Au", "4i", 0.2806, 0, 0.3107], ["Au", "4i", 0.33, 0, 0.9778], ["Sn", "4i", 0.3797, 0, 0.6481], ["Sb", "2a", 0, 0, 0]], "relaxed_in": "r²SCAN", "starting_structure": "a calculated one from the Alexandria database"}, "ground_state": {"method": "r²SCAN", "program": "dft", "energy_above_hull_meV_per_atom": 71, "magnetic_order": "none"}, "notes_on_the_results": {"notes": ["By Löwdin's projections, Sn's valence shell holds 1.74 s and 2.65 p electrons, of which the p orbital along the axis of Vzz holds 0.98 electrons, and the two across it 0.83 each on average. These counts move charge from anions to cations, so they compare only between sites with like neighbours, and to about 0.03 electron. In our tests an imbalance of under 0.2 electron followed the gradient poorly. In a few test crystals an s electron was worth about +3.6 mm/s of shift, and a p electron −0.4."]}, "run_times": {"this_property": ["r²SCAN single point with electric field gradients, 2 runs (9 atoms): 13 s (1,014 k-points) and 27 s (2,312 k-points) on 16 vCPUs (AMD EPYC).", "r²SCAN single point (9 atoms, 500 k-points): 14 s on 16 vCPUs (AMD EPYC).", "Together these used 14 vCPU-minutes."]}}